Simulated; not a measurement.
{"material": "amorphous Ta₇₇La₂₃ oxide", "nominal_atomic_percent": {"La": 7.03, "O": 69.42, "Ta": 23.55}, "how_its_cells_were_made": "The learned potential PET-MAD-S 1.6 cooled 6 melts of about 98 atoms (starting temperature 4100 to 4500 K) at 91 to 99 K/ps, with its pressure corrected to DFT's, to 45% of their starting temperature, and then to 300 K in a few ps. VASP, in r²SCAN+rVV10 without spin, then relaxed each glass's atoms and volume at 0 K. Springs kept the hot anions from pairing. So fast a quench leaves more disorder than a real glass has, and the composition may really crystallise or unmix.", "cell": "Number 1 of 6. One cell's values scatter about the glass's.", "atoms_in_the_cell": {"La": 7, "O": 68, "Ta": 23}, "structure": {"method": "A learned potential's quench, last relaxed in r²SCAN+rVV10 by our DFT code.", "cubic_cell_side_angstrom": 11.299, "positions_angstrom": {"La": [[5.68, 8.89, 4.82], [6.27, 1.53, 6.47], [0.34, 10.84, 1.34], [2.82, 8.57, 10.38], [5.53, 4.85, 4.59], [2.8, 2.34, 2.37], [5.2, 1.15, 10.55]], "O": [[4.64, 10.35, 3.48], [6.73, 7.59, 0.33], [4.72, 3.65, 2.75], [0.24, 7.47, 8.74], [9.47, 0.28, 5.78], [2.38, 10.35, 0.34], [1.55, 9.98, 6.39], [1.96, 4.47, 1.31], [1.8, 6.37, 10.65], [2.2, 11.23, 2.71], [10.21, 9.94, 8.23], [4.36, 5.71, 6.65], [2.96, 1.17, 9.11], [9.5, 6.65, 4.64], [4.08, 5.54, 9.48], [5.77, 10.31, 0.58], [4.18, 2.94, 5.66], [2.04, 5.16, 5.17], [5.38, 8.18, 7.02], [1.47, 9.89, 8.78], [8.26, 9.44, 10.8], [6.91, 4.37, 10.86], [8.06, 11.09, 2.01], [9.01, 8.43, 2.09], [11.21, 1.52, 9.07], [10.46, 4.69, 5.69], [4.26, 0.9, 1.34], [9.54, 1.54, 2.93], [9.16, 6.91, 10.08], [10.48, 10.27, 3.43], [1.92, 3.52, 10.13], [7.54, 3.77, 5.41], [9.46, 3.33, 1.05], [8.25, 9.56, 4.57], [0.65, 2.2, 1.32], [1.54, 3.82, 7.5], [4.33, 3.35, 0.06], [6.85, 2.49, 1.55], [3.98, 8.45, 1.34], [9.08, 3.15, 9.33], [8.55, 0.51, 8.08], [11.22, 4.76, 3.08], [3.28, 8.08, 5.2], [4.34, 10.74, 6.67], [1.55, 2.56, 4.35], [8.65, 5.21, 7.71], [6.49, 8.51, 2.61], [10.93, 5.23, 0.05], [6.56, 5.51, 2.21], [7.68, 1.35, 10.7], [7.07, 6.41, 5.53], [0.2, 7.56, 3.56], [9.93, 0.74, 0.06], [4.73, 6.82, 3.58], [7.63, 9.03, 8.32], [7.15, 0.94, 4.42], [6.04, 0.32, 8.59], [0.77, 7.17, 6.21], [3.05, 7.48, 8.01], [5.46, 8.28, 9.48], [10.11, 8.88, 6.07], [2.03, 1.43, 6.89], [4.43, 5.75, 0.78], [0.16, 8.43, 0.15], [3.95, 10.15, 8.99], [6.73, 6.21, 8.89], [6.39, 3.26, 8.26], [6.86, 10.41, 6.49]], "Ta": [[7.56, 4.33, 9.11], [8.81, 10.15, 6.87], [5.31, 7.14, 1.87], [3.74, 10.47, 1.89], [9.29, 1.31, 9.56], [5.8, 4.08, 1.22], [9.81, 8.5, 3.73], [7.34, 9.51, 1.18], [7.56, 7.87, 9.93], [8.53, 5.27, 5.87], [2.69, 6.81, 6.24], [2.98, 4.89, 11.01], [11.28, 3.95, 1.39], [5.66, 9.83, 8.08], [0.31, 8.91, 7.42], [2.34, 3.16, 5.83], [8.57, 1.7, 1.24], [1.53, 2.37, 8.73], [11.11, 6.95, 10.49], [4.94, 6.67, 8.24], [2.7, 10.95, 7.63], [8.76, 0.18, 4.02], [0.1, 5.91, 4.62]]}}, "density": {"method": "The volume that VASP's r²SCAN+rVV10 gave after the learned potential's quench.", "known_error": "It was 4% from the measured density (root mean square) in 45 oxide glasses and dense films.", "g_per_cm3": 7.16}, "thermal_conductivity": {"method": "Calculated by the harmonic theory of Allen and Feldman, in r²SCAN+rVV10 without spin, by our plane-wave PAW DFT code. That relaxed the cell's atoms again at its volume, to 0.003 eV/Å, and found its force constants by perturbation theory, at 500 eV and Γ. They were interpolated to 4×4×4 wavevectors, with the long-ranged forces of the Born charges. A mode's diffusivity sums its couplings to the others by the heat flux, and we gave that sum's delta function a Gaussian's standard deviation of 1.1 meV, which is four spacings of the lower half of the modes. The modes have Bose–Einstein statistics, and the structure is frozen at every temperature. Anharmonicity, the long free paths of sound waves, any electrons' heat and a film's interfaces are left out.", "known_error": "It usually reads low, and it failed its check on films. For about 55 bulk oxide glasses at room temperature, it gave a median 0.8 of the measured value, and 0.65 to 1.1 for eight in ten. About a quarter of those were measured as diffusivities, which we multiplied by our own heat capacities. For 19 oxide and nitride films the median was 0.8 too, but that range was 0.5 to 1.6, and it predicted the changes between one laboratory's films no better than assuming none. In–Zn and In–Ga–Zn oxides read 0.45 to 0.75, and no oxide of Hf or Zr could be checked. Other temperatures are nearly unchecked, and the cold values can be much lower still, as Si₃N₄'s was at 100 K.", "at_300_k_w_per_m_k": 0.617, "along_x_y_and_z_at_300_k_w_per_m_k": [0.649, 0.599, 0.604], "by_temperature_w_per_m_k": {"100 K": 0.339, "150 K": 0.444, "200 K": 0.52, "250 K": 0.576, "300 K": 0.617, "400 K": 0.67, "500 K": 0.7, "600 K": 0.719}}, "dielectric_response": {"method": "Perturbation theory in r²SCAN+rVV10 by our DFT code, on a shifted 2×2×2 mesh, with the ions' part from the harmonic modes at Γ. One soft mode can dominate that part in a cell.", "known_error": "These weren't themselves checked against measurements. In 356 oxide cells both constants were a median 2% above those of a method in VASP, whose static constant erred by about 25% against measured oxides. That one was 1.6 to 1.8 times too high for five of nine films with much La or Zr, and only 0.4 to 0.6 of the four highest measured constants, those of Nb₂O₅, SrTa₂O₆, LaLuO₃ and a bismuth borate.", "electronic_dielectric_constant": 4.06, "static_dielectric_constant": 19.5, "mean_born_charges_e": {"La": 4.41, "O": -2.41, "Ta": 5.77}}, "run_times": ["r²SCAN+rVV10 relaxation, perturbation theory with a field and Allen–Feldman sums in our DFT code (98 atoms): 568 s on 16 vCPUs (AMD EPYC)."]}